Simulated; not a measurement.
{"formula": "CaHfAsP", "space_group": "R3m", "property": "electric field gradients and quadrupole couplings", "method": {"name": "r²SCAN", "program": "dft", "known_error": "In our tests on 74 crystals, 83 quadrupole couplings of various elements lay typically 10% from the measured ones, and within 25% four times in five, though small ones can be far off."}, "notes": ["The gradients are for atoms at rest. Vzz is the tensor's principal value of largest size. A coupling is the size of eQVzz/h, for the isotope's tabulated quadrupole moment Q (Stone, IAEA, INDC(NDS)-0833, 2021).", "Spin–orbit coupling is left out, which can move the gradients at and beside Hf. In our tests it moved some heavy elements' by next to nothing, and Bi's in Bi₂Se₃ by over half."], "caution": "Some of these results are doubtful; see the notes after them.", "values": {"sites": {"Ca": {"Vzz_1e21_V_per_m2": -0.16, "asymmetry": 0.0, "isotope": "43Ca", "quadrupole_coupling_size_MHz": 0.162, "highest_NQR_line_MHz": 0.035}, "Hf": {"Vzz_1e21_V_per_m2": -4.29, "asymmetry": 0.0, "isotope": "177Hf", "quadrupole_coupling_size_MHz": 349, "highest_NQR_line_MHz": 74.9}, "As": {"Vzz_1e21_V_per_m2": -1.7, "asymmetry": 0.0, "Vzz_axis": "along c", "isotope": "75As", "quadrupole_coupling_size_MHz": 12.8, "highest_NQR_line_MHz": 6.38}, "P": {"Vzz_1e21_V_per_m2": -0.63, "asymmetry": 0.0}}}, "structure": {"cell": {"a": 3.883, "c": 20.05}, "sites": [["Ca", "3a", 0, 0, 0], ["Hf", "3a", 0, 0, 0.4953], ["As", "3a", 0, 0, 0.2395], ["P", "3a", 0, 0, 0.7576]], "relaxed_in": "r²SCAN", "starting_structure": "a calculated one from the Alexandria database"}, "ground_state": {"method": "r²SCAN", "program": "dft", "energy_above_hull_meV_per_atom": 2, "magnetic_order": "none"}, "notes_on_the_results": {"notes": ["By Löwdin's projections, As's p orbital along the axis of Vzz holds 1.37 electrons, and the two across it 1.34 each on average. These counts move charge from anions to cations, so they compare only between sites with like neighbours, and to about 0.03 electron. In our tests an imbalance of under 0.2 electron followed the gradient poorly.", "At Ca, Hf and P, a coarser mesh of k-points may change the gradient by up to a quarter, or by 0.04 × 10²¹ V/m² where it is small."]}, "run_times": {"this_property": ["r²SCAN single point with electric field gradients (4 atoms, 13,500 k-points): 35 s on 16 vCPUs (AMD EPYC).", "r²SCAN single point with electric field gradients (4 atoms, 4,624 k-points): 53 s on 4 vCPUs (AMD EPYC).", "r²SCAN single point (4 atoms, 2,916 k-points): 34 s on 4 vCPUs (AMD EPYC).", "Together these used 15 vCPU-minutes."]}}